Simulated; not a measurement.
{"formula": "Ce3MnBi5", "space_group": "P6_3/mcm", "property": "magnetic ground state among collinear orders", "method": {"name": "r²SCAN+rVV10", "program": "dft", "known_error": "On compounds of Ce, Yb and the actinides in our tests, it told rightly whether a magnet has a net moment or is an antiferromagnet in 29 of 41, and gave moments to 30 of 43 that have no magnetic order. Its competing phases and elements may have used any of our builds. Put on one zero, their energies agreed within 0.13 meV per atom in nine of ten, but about one magnetic run in fifty ended in another state."}, "notes": ["The moments are spins alone, and a site's is that within a sphere whose radius is about 0.4 of its atom's shortest bond.", "A label such as Bi1 counts that element's sites, in the structure's order.", "The values with spin–orbit coupling rest on a further run, with no atom moved and the spins started along c. All the others leave it out. A small change in Ce's spin doesn't show that the coupling matters little.", "The polarisation is averaged over about 0.1 eV.", "Moments that are too large can reverse the polarisation's sign, as they do in iron.", "r²SCAN leaves the 4f electron of trivalent Ce at the Fermi level, which can make an insulator a metal. A partly filled 4f shell has several states in r²SCAN, and a calculation can end in one that is up to 0.1 eV per atom above the lowest.", "In our tests, without rVV10, r²SCAN made most magnetic metals' net moments too large, a few by over half. A weak moment can be several times too large, and even a large one may not be real.", "The moment on Ce is the spin alone, without the orbital moment, which opposes the spin and is usually larger."], "caution": "Some of these results are doubtful; see the notes after them.", "values": {"magnetic_order": "ferromagnetic", "kind_of_order_is_decided_in_this_method": true, "net_moment_μB_per_formula_unit": 6.79, "magnetisation_T": 0.31, "site_moments_μB": {"Ce": 0.98, "Mn": 4.15, "Bi1": -0.06, "Bi2": -0.08}, "spin_polarisation_at_fermi_level_percent": 54, "with_spin_orbit": {"sizes_of_spin_moments_μB": {"Ce": 0.98, "Mn": 4.19}, "net_spin_moment_μB_per_formula_unit": 6.97}, "without_it_on_the_same_k_points": {"sizes_of_spin_moments_μB": {"Ce": 0.97, "Mn": 4.15}, "net_spin_moment_μB_per_formula_unit": 6.8}, "list_of_orders": [{"order": "parallel spins", "energy_meV_per_magnetic_atom": 0}, {"order": "Ce opposed to Mn (spins opposed in none of the Mn–Mn pairs at 3.22 Å and all of the Ce–Mn pairs at 3.99 Å)", "energy_meV_per_magnetic_atom": 11.2}, {"order": "spins opposed in half of the Mn–Mn pairs at 3.22 Å and 1/4 of the Ce–Mn pairs at 3.99 Å", "energy_meV_per_magnetic_atom": 12.7}, {"order": "spins opposed in all of the Mn–Mn pairs at 3.22 Å and half of the Ce–Mn pairs at 3.99 Å", "energy_meV_per_magnetic_atom": 14.8}]}, "structure": {"cell": {"a": 9.625, "c": 6.433}, "sites": [["Ce", "6g", 0.3799, 0, 0.25], ["Mn", "2b", 0, 0, 0], ["Bi", "4d", "1/3", "2/3", 0], ["Bi", "6g", 0.7431, 0, 0.25]], "relaxed_in": "r²SCAN+rVV10", "starting_structure": "a measured one from the Crystallography Open Database"}, "ground_state": {"method": "r²SCAN+rVV10", "program": "dft", "energy_above_hull_meV_per_atom": 25}, "notes_on_the_results": {"notes": ["By their coarse meshes of k-points, the list's energies can be several meV off.", "This is the lowest state found from five collinear starts. The list's distances and energies, per Ce or Mn atom, are from rougher runs with fewer k-points, on the structure relaxed from parallel spins. With the two compared states relaxed and with the full k-points, the best other state (spins opposed in half of the Mn–Mn pairs at 3.22 Å and 1/4 of Ce–Mn at 3.99 Å) lies 10.0 meV per Ce or Mn atom higher. The list leaves out further states, from +18.8 up."]}}